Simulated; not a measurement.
{"formula": "TiCuAl", "space_group": "P-62m", "property": "magnetic ground state among collinear orders", "method": {"name": "r²SCAN", "program": "dft", "known_error": "On metals with no moment on V to Ni or in an f shell in our tests, it told rightly whether a magnet has a net moment or is an antiferromagnet in 4 of 7, gave moments to 7 of 18 that have no magnetic order, and made weak magnets' moments several times too large. Its competing phases and elements may have used any of our builds. Put on one zero, their energies agreed within 0.13 meV per atom in nine of ten, but about one magnetic run in fifty ended in another state."}, "values": {"magnetic_order": "none", "kind_of_order_is_decided_in_this_method": true, "net_moment_μB_per_formula_unit": 0.0}, "structure": {"cell": {"a": 7.025, "c": 3.041}, "sites": [["Ti", "3f", 0.3878, 0, 0], ["Cu", "1a", 0, 0, 0], ["Cu", "2d", "1/3", "2/3", 0.5], ["Al", "3g", 0.7259, 0, 0.5]], "relaxed_in": "r²SCAN", "starting_structure": "a calculated one from the Alexandria database"}, "ground_state": {"method": "r²SCAN", "program": "dft", "energy_above_hull_meV_per_atom": 64}, "notes_on_the_results": {"notes": ["The crystal lies 64 meV per atom above another structure of this formula, one from our own calculations in space group Cmcm.", "No lower state came from starting with parallel or opposed spins."]}}